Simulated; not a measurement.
{"formula": "Fe14IrGa", "space_group": "Cmmm", "property": "plasma frequency and Fermi velocity", "method": {"name": "r²SCAN", "program": "The DFT code and BoltzTraP2 26.3.1", "known_error": "In our tests on 28 metals, its plasma frequencies missed the measured ones by 13% in the median and were mostly too high, most of all in the magnets Fe and FeSn, at 1.7 and 2.6 times the measured."}, "notes": ["BoltzTraP2 interpolated the bands from 3304 irreducible k-points. The sums over the Fermi surface are at 300 K, without spin–orbit coupling. The plasma frequency is Drude's, unscreened. All electrons are taken to have one mean free path λ, which isn't calculated. Correlations that make electrons heavier are left out.", "These are the figures of the magnetic order that is given, and can change much with that order.", "The remaining notes are on the crystal's structure and ground state.", "r²SCAN puts the magnetic metals Cr, Fe and Co too low in energy beside many of their compounds, so one that has been made can seem unstable, most of all where that element is among its competing phases.", "The magnetic orders were compared without spin–orbit coupling, which is strong on Ir, and can change which is lowest.", "r²SCAN can give a metal moments that are too large, or that the real one lacks, and can choose the wrong order."], "values": {"plasma_frequency_eV": 4.46, "rms_fermi_velocity_1e5_m_per_s": 4.34, "resistivity_times_mean_free_path_1e-16_ohm_m2": 13.6, "lowest_plasma_frequency_eV": 4.08, "highest_plasma_frequency_eV": 4.92, "resistivity_times_mean_free_path_along_best_axis_1e-16_ohm_m2": 10.6, "resistivity_times_mean_free_path_along_worst_axis_1e-16_ohm_m2": 17.3, "spin_polarisation_of_current_percent": 65}, "structure": {"cell": {"a": 5.816, "b": 8.198, "c": 8.131}, "sites": [["Fe", "2a", 0, 0, 0], ["Fe", "2b", 0.5, 0, 0], ["Fe", "4e", 0.25, 0.25, 0], ["Fe", "4f", 0.25, 0.25, 0.5], ["Fe", "8n", 0, 0.2482, 0.2494], ["Fe", "8o", 0.2506, 0, 0.2424], ["Ir", "2c", 0.5, 0, 0.5], ["Ga", "2d", 0, 0, 0.5]], "relaxed_in": "r²SCAN", "starting_structure": "a calculated one from the Alexandria database"}, "ground_state": {"method": "r²SCAN", "program": "dft", "energy_above_hull_meV_per_atom": 12, "magnetic_order": "ferromagnetic"}, "notes_on_the_results": {"notes": ["The plasma frequency is 4.92 eV along a, 4.32 along c and 4.08 along b, with a root mean square of 4.46.", "The resistivity times λ is 10.6 × 10⁻¹⁶ Ω m² along a, 14.7 along c and 17.3 along b, with a harmonic mean of 13.6.", "The mean plasma frequency is 4.04 eV for the majority spin and 1.87 eV for the minority spin, which add in squares. In these sums the two spins have 0.15 and 0.34 states per eV and atom, with root-mean-square velocities of 7.06 and 2.19 × 10⁵ m/s. With one relaxation time, the current's spin polarisation is 65%, in favour of the majority spin."]}, "run_times": {"this_property": ["r²SCAN single point with band energies, 30 runs (16 atoms, 1,024 k-points, spin-polarised): from 56 s (bands at 78 k-points) to 4.3 min (bands at 254 k-points) on 16 vCPUs, summing to 52 min.", "BoltzTraP2, band interpolation and Boltzmann transport, 4 runs (16 atoms): from 13 s (23 bands, 78 irreducible k-points) to 27 s (24 bands, 1,232 irreducible k-points) on 4 vCPUs (AMD EPYC), summing to 71 s.", "BoltzTraP2, band interpolation and Boltzmann transport (16 atoms, 24 bands, 3,304 irreducible k-points): 97 s on 32 vCPUs (AMD EPYC).", "Together these used 15 vCPU-hours."]}}